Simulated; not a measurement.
{"formula": "Ga1.5Sc0.5O3", "space_group": "C2/m", "property": "random alloy", "of": {"alloy": "(Ga1-xScx)2O3", "x": 0.25}, "method": {"name": "r²SCAN on a special quasirandom cell of 120 atoms, at 0 K and without the entropy of mixing; the gap is HSE06's without spin–orbit coupling, self-consistent on one k-point, plus what a dense mesh adds in the end members, and with degenerate band edges averaged", "program": "The DFT code, and icet 4.0 for the arrangement", "known_error": "In our tests on crystals other than halides to which it gave 4 to 6 eV, HSE06 missed 14 measured band gaps by 0.4 eV on average, nearly always too narrow, and 28 edges of absorption by as much, either way."}, "notes": ["The distances are means over each shared site's 4 or 6 nearest atoms.", "Sc is spread evenly over 2 kinds of site, though real atoms may prefer one.", "The formation energy is relative to hcp Sc (ferromagnetic in r²SCAN, unlike the real metal; the moments lower that metal by about 40 meV per Sc atom), α-Ga and O₂ molecules.", "Coordinates of k are in the reciprocal axes of the conventional cell."], "values": {"band_gap_eV": 4.58, "band_gap_with_spin_orbit_eV": 4.58, "gap_type": "indirect", "valence_top_at": "zone-boundary point k = (1, 0, −0.5)", "conduction_bottom_at": "Γ", "least_direct_gap_eV": 4.83, "bowing_at_this_x_eV": null, "end_members_gaps_in_this_structure_eV": {"Ga2O3": 4.18}, "mixing_energy_meV_per_atom": 39.2, "interaction_parameter_eV_per_shared_site": 0.523, "formation_energy_eV_per_atom": -2.47, "density_g_per_cm3": 5.25, "volume_Å3_per_atom": 11.08, "volume_above_vegards_law_percent": 1.7, "mean_nearest_neighbour_distances_Å": {"Ga–O": 1.95, "Sc–O": 2.05}}, "structure": {"cell": {"a": 12.376, "b": 3.098, "c": 5.963, "beta": 104.3}, "sites": [[{"Ga": 0.75, "Sc": 0.25}, "4i", 0.0934, 0, 0.2958], [{"Ga": 0.75, "Sc": 0.25}, "4i", 0.342, 0, 0.1855], ["O", "4i", 0.165, 0, 0.6112], ["O", "4i", 0.173, 0, 0.0613], ["O", "4i", 0.4943, 0, 0.7538]], "relaxed_in": "r²SCAN", "starting_structure": "one between the relaxed Ga2O3 and Sc2O3, both begun in the structure of Ga2O3, which is a measured one from the Crystallography Open Database"}, "ground_state": {"method": "r²SCAN", "program": "dft", "energy_above_hull_meV_per_atom": 60}, "notes_on_the_results": {"notes": ["The bowing has no value, since the end members' structures differ too much. Taken as they stand, the gaps would give −0.13 eV.", "That figure is of the gap from zone-boundary point k = (1, 0, −0.5) to Γ, which is 4.20 eV in Ga2O3 and 5.64 in Sc2O3.", "In the form that it relaxes to, Sc2O3 has a gap of 5.54 eV.", "Sc2O3 keeps this space group, but differs much from Ga2O3 in its atoms' places or its cell's shape, and the mixing energy and Vegard's law are taken from that form.", "Among measured and predicted phases the hull is of Ga2O3 (C2/m) and ScGaO3 (P6_3cm), and lies 21 meV per atom below those end members.", "The structure is the supercell's average, in Ga2O3's symmetry, and the atoms lie up to 0.22 Å from its sites. A learned potential took the relaxation's first steps, and DFT finished it."]}, "run_times": {"this_property": ["r²SCAN single point, 3 runs (10 atoms): from 6 s (96 k-points) to 21 s (96 k-points, spin-polarised) on 4 vCPUs, summing to 39 s.", "r²SCAN relaxation (10 atoms, 96 k-points, 6 steps): 25 s on 4 vCPUs (Intel Xeon).", "r²SCAN single point with band energies, 3 runs (10 atoms, 96 k-points): from 13 s (bands at 34 k-points) to 35 s (bands at 179 k-points) on 4 vCPUs (Intel Xeon), summing to 63 s.", "The learned potential PET-MAD, first guess at the structure, which DFT may not use (10 atoms): 17 s on 4 vCPUs (AMD EPYC).", "r²SCAN single point, 4 runs (10 atoms): from 7 s (96 k-points) to 12 s (392 k-points) on 4 vCPUs (Intel Xeon), summing to 42 s.", "r²SCAN relaxation, 3 runs (10 atoms): from 5 s (60 k-points, 2 steps) to 10 s (36 k-points, 11 steps) on 4 vCPUs (Intel Xeon), summing to 23 s.", "r²SCAN relaxation (120 atoms, 2×2×2 k-mesh, 5 steps): 92 s on 16 vCPUs (Intel Xeon).", "r²SCAN single point with band energies, 5 runs (10 atoms): from 5 s (12 k-points, bands at 8 k-points) to 14 s (96 k-points, bands at 158 k-points) on 4 vCPUs (Intel Xeon), summing to 40 s.", "r²SCAN single point with band energies (120 atoms, 1 k-point, bands at 9 k-points): 37 s on 16 vCPUs (AMD EPYC).", "The learned potential PET-MAD, relaxations of the shaken end members, with the choice of their supercell (120 atoms): 40 s on 4 vCPUs (Intel Xeon).", "HSE06 single point with band energies, 4 runs (10 atoms, bands at 8 k-points): from 10 s (60 k-points) to 16 s (72 k-points) on 16 vCPUs, summing to 46 s.", "icet and the learned potential PET-MAD, search for a special quasirandom structure, and its relaxation to start DFT from (120 atoms): 66 s on 4 vCPUs (Intel Xeon).", "r²SCAN+SOC single point with band energies, 2 runs (10 atoms, 12 k-points, bands at 8 k-points): 10 to 11 s each on 4 vCPUs (Intel Xeon).", "HSE06 single point with unfolded bands (120 atoms, 1 k-point, bands at 7 k-points): 60 min on 16 vCPUs (Intel Xeon).", "Together these used 17 vCPU-hours.", "Its runs, timed or not, include those on its pure end members."]}}